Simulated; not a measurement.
{"formula": "BaMg5Cu2", "space_group": "Immm", "property": "Bader charges", "method": {"name": "r²SCAN, with Bader's analysis of the density", "program": "our DFT code", "known_error": "In our tests on over 100 crystals, our DFT code's and VASP's mean charges of an element differed by 0.01 e in the median, and by about 0.3 e at most, in perchlorates, where our DFT code's match a calculation with all the electrons."}, "notes": ["A Bader charge is not an oxidation state: in a salt it's usually smaller, and in an alloy it also counts how the atoms share the space.", "Our own script averages the atoms' charges, and gives any maximum of the density on a bond between two like atoms of a non-metal or metalloid to those atoms.", "Electrons between the atoms, as in an electride, count as an atom's unless the density has a maximum there."], "values": {"mean_charges_e": {"Ba": 1.13, "Mg": 1.04, "Cu": -3.15}, "mean_basin_volumes_Å3": {"Ba": 30.6, "Mg": 13.2, "Cu": 46.5}}, "structure": {"cell": {"a": 4.338, "b": 8.167, "c": 10.705}, "sites": [["Ba", "2a", 0, 0, 0], ["Mg", "2d", 0.5, 0, 0.5], ["Mg", "8l", 0, 0.1846, 0.3359], ["Cu", "4j", 0.5, 0, 0.2552]], "relaxed_in": "r²SCAN", "starting_structure": "a calculated one from the Alexandria database"}, "ground_state": {"method": "r²SCAN", "program": "our DFT code", "energy_above_hull_meV_per_atom": 50, "magnetic_order": "none"}, "run_times": {"this_property": ["Our DFT code, r²SCAN single point with Bader charges (8 atoms, 540 k-points): 29 s on 4 vCPUs (AMD EPYC)."]}}